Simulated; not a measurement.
{"formula": "Ti5In2Sn", "space_group": "I4/mmm", "property": "magnetic ground state among collinear orders", "method": {"name": "r²SCAN", "program": "dft", "known_error": "On metals with no moment on V to Ni or in an f shell in our tests, it told rightly whether a magnet has a net moment or is an antiferromagnet in 4 of 7, gave moments to 7 of 18 that have no magnetic order, and made weak magnets' moments several times too large. Its competing phases and elements may have used any of our builds. Put on one zero, their energies agreed within 0.13 meV per atom in nine of ten, but about one magnetic run in fifty ended in another state."}, "notes": ["The moments are spins alone, and a site's is that within a sphere whose radius is about 0.4 of its atom's shortest bond.", "A label such as Ti1 counts that element's sites, in the structure's order.", "The values with spin–orbit coupling rest on a further run, with no atom moved and the spins started along c. All the others leave it out."], "caution": "Some of these results are doubtful; see the notes after them.", "structure": {"cell": {"a": 4.167, "c": 17.163}, "sites": [["Ti", "2a", 0, 0, 0], ["Ti", "8g", 0, 0.5, 0.1207], ["In", "4e", 0, 0, 0.2487], ["Sn", "2b", 0, 0, 0.5]], "relaxed_in": "r²SCAN", "starting_structure": "a calculated one from the Alexandria database"}, "values": {"magnetic_order": "antiferromagnetic", "kind_of_order_is_decided_in_this_method": true, "net_moment_μB_per_formula_unit": 0.0, "site_moments_μB": {"Ti1": [0.63, -0.63], "Ti2": [0.57, -0.57]}, "with_spin_orbit": {"sizes_of_spin_moments_μB": {"Ti": 0.58}}, "without_it_on_the_same_k_points": {"sizes_of_spin_moments_μB": {"Ti": 0.58}}, "list_of_orders": [{"order": "the ground state's order (spins opposed in all of the Ti1–Ti2 pairs at 2.93 Å, none of the Ti2–Ti2 pairs at 2.95 Å, none at 4.13 Å, none of the Ti1–Ti1 pairs at 4.17 Å and all of the Ti2–Ti2 pairs at 4.43 Å)", "energy_meV_per_magnetic_atom": -4.4}, {"order": "spins opposed in half of the Ti2–Ti2 pairs at 2.95 Å, all at 4.13 Å and none at 4.43 Å (0.7 μB on only 4/5 of the Ti)", "energy_meV_per_magnetic_atom": -3.4}, {"order": "spins opposed in half of the Ti2–Ti2 pairs at 2.95 Å, all at 4.13 Å and all at 4.43 Å (0.6 μB on only 4/5 of the Ti)", "energy_meV_per_magnetic_atom": -0.3}, {"order": "spins opposed in all of the Ti1–Ti2 pairs at 2.93 Å, none of the Ti2–Ti2 pairs at 2.95 Å, none at 4.13 Å, none of the Ti1–Ti1 pairs at 4.17 Å and none of the Ti2–Ti2 pairs at 4.43 Å", "energy_meV_per_magnetic_atom": 0}]}, "ground_state": {"method": "r²SCAN", "program": "dft", "energy_above_hull_meV_per_atom": 8}, "notes_on_the_results": {"notes": ["By their coarse meshes of k-points, the list's energies can be several meV off.", "Spins are opposed in all of the Ti1–Ti2 pairs at 2.94 Å and in none of the Ti2–Ti2 pairs at 2.95 Å. The spins form alternating (001) layers, 2.1 to 4.4 Å apart. DFT often gives a metal weak moments that the real one lacks, so this one's may not be real.", "This is the lowest state found from 15 collinear starts. The list's distances and energies, per Ti, are from rougher runs with fewer k-points, on the structure relaxed from parallel spins. With the two compared states relaxed and with the full k-points, this state lies 4.6 meV per Ti below the state that parallel spins led to. Some spins of a parallel start turned over by themselves, so there is no relaxed parallel state to compare with. The list leaves out further states, from +0.8 up."]}}